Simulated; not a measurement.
{"formula": "BiCrTe2", "space_group": "R-3m", "property": "magnetocrystalline anisotropy and orbital moments", "method": {"name": "r²SCAN with spin–orbit coupling, in the projected form, by second variation, summed by tetrahedra", "program": "dft", "known_error": "On 20 ferromagnetic metals in our tests, given their measured structures and orders, it had the measured easy direction for 16 and the anisotropy constant within a factor of two for 10, but another order can reverse its sign. r²SCAN has no unique form for spins that can tilt. On 60 random magnets with small cells, in the DFT code but with smearing, older PAW data and coarser k-meshes, the spin–orbit part in its multicollinear form, which we trust less, differed from the projected form's by a median of 21%, and had the other sign for 6. In the projected form, second variation came within 10% of self-consistent runs for 56 of the 58 of those that had both."}, "notes": ["These values belong to the calculated collinear order, which may well not be the real one, and another order would have others.", "With so heavy an element, second variation can be a third off a self-consistent result.", "The anisotropy is for 0 K, and includes the dipolar energy. We haven't tested the orbital moments against measurements.", "The remaining notes are on the crystal's structure and ground state.", "r²SCAN+rVV10 can give a metal moments that are too large, or that the real one lacks, and can choose the wrong order."], "caution": "The crystal's structure or ground state is in some doubt; see the notes after the results.", "values": {"anisotropy_constant_MJ_per_m3": -0.41, "anisotropy_energy_meV_per_magnetic_atom": -0.3, "easy_plane_at_right_angles_to": "c", "direction_is_clear_of_the_k_point_error": false, "orbital_moments_μB": {"spins along c": {"Bi": -0.005, "Cr": 0.023, "Te": 0.021}, "spins along a": {"Bi": 0.005, "Cr": 0.025, "Te": 0.016}}}, "structure": {"cell": {"a": 3.83, "c": 27.826}, "sites": [["Bi", "3a", 0, 0, 0], ["Cr", "3b", 0, 0, 0.5], ["Te", "6c", 0, 0, 0.1114]], "relaxed_in": "r²SCAN+rVV10", "starting_structure": "a calculated one from the Alexandria database"}, "ground_state": {"method": "r²SCAN+rVV10", "program": "dft", "energy_above_hull_meV_per_atom": 106, "magnetic_order": "antiferromagnetic", "kind_of_order_is_decided_in_this_method": false}, "notes_on_the_results": {"notes": ["In the calculated order, spins are parallel out to 7.66 Å, and opposed in half of the Cr–Cr pairs at 9.54 Å and in none at 10.13 Å. The real crystal's pattern can be another.", "Spin–orbit coupling is added to the collinear state by second variation. In r²SCAN the spin moments within atomic spheres are Cr ±3.02, Te ±0.11 μB.", "The spins come out lying in the plane at right angles to c. Along c they cost 0.305 meV per magnetic atom more, so K = −0.41 MJ/m³, to within about 0.25 from the k-points and how they are summed. K is too near its error, so which direction is easier isn't settled.", "In meV per magnetic atom, the energy along a less that along c is made of −0.319 from spin–orbit coupling in second variation with smearing, +0.091 from removing the smearing and −0.077 from the dipolar fields between the atoms (without a sample's shape). Half the change in each element's spin–orbit energy is Bi +0.415, Cr +0.020, Te −0.188. That splits what two elements cause together equally between them, and would add up to the first part if second order were exact. Here the shares add up to +0.248, which is far from it, so they are at best a rough guide to which element causes the anisotropy.", "Orbital moments are means over a site's atoms, projected on orthogonalised (Löwdin) atomic orbitals, in second variation, and positive where parallel to the atom's spin.", "The dipolar part is summed over the spin density of the run without spin–orbit coupling. It leaves out each atom's field on itself, taking an atom to be all the points that lie nearest to it.", "In its projected form, r²SCAN sees the spin density only along the direction that is being tested, so a tilt of the spins away from that direction has no exchange field.", "By the DFT code's own check, second variation's spin–orbit part may be off even in sign, through terms of higher order in the coupling or too coarse a k-mesh.", "The finest k-mesh has 2,700 points. The directions' energies are summed on it by tetrahedra, which have no smearing but converge more slowly with the k-mesh. The density, the spin and orbital moments and the elements' shares have a Gaussian smearing of 0.1 eV. The PAW data and the cutoff, of 528 eV, are the defaults of the DFT code.", "The remaining notes are on the crystal's structure and ground state.", "The magnetic order is undecided, since the lowest states are too close to rank with confidence."]}, "run_times": {"this_property": ["r²SCAN single point (16 atoms, 100 k-points, spin-polarised): 44 s on 8 vCPUs (Intel Xeon).", "NumPy and SciPy, dipolar sum over the spin density: 9 s on 8 vCPUs (Intel Xeon).", "r²SCAN single point with force-theorem magnetic anisotropy, continued from the converged state, 3 runs (16 atoms, 100 k-points, spin-polarised): from 1.7 min to 8.8 min (2,700-point k-mesh for the non-self-consistent bands) on 8 vCPUs (Intel Xeon), summing to 16 min.", "Together these used 2.2 vCPU-hours."]}}